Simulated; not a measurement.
{"formula": "V2MnRh", "space_group": "P4/mmm", "property": "orbital make-up of the electronic states", "method": {"name": "r²SCAN, with Löwdin's projections of the states", "program": "our DFT code", "known_error": "In our tests on 61 crystals, our DFT code and VASP agreed within 0.05 eV on a centre and 1 point on a share nine times in ten, but another choice of orbitals often changes a share by 10 to 60% of itself, and typically moves a centre by 0.1 eV, or by 0.3 for an early metal's d and 0.7 for a metal's p."}, "notes": ["Our DFT code projects the states on free atoms' orbitals, made orthogonal by Löwdin's method, and our own script averages over energy, so counts and shares are approximate.", "A shell's centre is the mean energy of the middle 80% of its filled states, over all its element's atoms, and its marks are the means around their 10% and 90% points. Its count includes its share of the bonds, so a formally empty shell has one too.", "Energies are from the Fermi level, and states are counted down to −12 eV, or −17 for V 3d. A shell may have gaps between its marks, so its centre is a mean and needn't be a level. Weight in a distant band can pull a mark far out, and the centre too.", "Densities of states are of both spins, and are converged to about 5%, except beside narrow peaks and in dips. Those at the Fermi level are averaged over about 0.1 eV, so beside a steep edge they take in its tail.", "The rest of the states lies in shells that aren't named, such as most elements' outer s, or in no orbital, as between the atoms. Most metals' empty p shells aren't projected on, so their neighbours' counts and shares take in part of that weight.", "The remaining notes are on the crystal's structure and ground state.", "r²SCAN can give a metal moments that are too large, or that the real one lacks, and can choose the wrong order.", "r²SCAN's large moments on V made several metals' volumes over 5% too large in our tests."], "structure": {"cell": {"a": 2.961, "c": 6.165}, "sites": [["V", "2g", 0, 0, 0.2395], ["Mn", "1c", 0.5, 0.5, 0], ["Rh", "1d", 0.5, 0.5, 0.5]], "relaxed_in": "r²SCAN", "starting_structure": "a calculated one from the Alexandria database"}, "values": {"filled_shells": {"V 3d": {"electrons_per_atom": 3.8, "centre_eV": -2.24, "lower_mark_eV": -4.4, "upper_mark_eV": -0.4}, "Mn 3d": {"electrons_per_atom": 5.8, "centre_eV": -2.68, "lower_mark_eV": -4.1, "upper_mark_eV": -1.2}, "Rh 4d": {"electrons_per_atom": 8.3, "centre_eV": -3.51, "lower_mark_eV": -4.9, "upper_mark_eV": -1.5}}, "states_at_the_fermi_level_per_eV_per_atom": 0.79, "mean_states_per_eV_per_atom_in_ranges_from_the_fermi_level": {"−1.5 to 0 eV": 0.78, "−0.3 to 0 eV": 0.84, "0 to 0.3 eV": 0.87, "0 to 1.5 eV": 1.23}, "shares_at_the_fermi_level_percent": {"V 3d": 54, "Mn 3d": 17, "Rh 4d": 17, "the rest": 12}, "states_at_the_fermi_level_per_eV_per_atom_of_its_element": {"V 3d": 0.86, "Mn 3d": 0.54, "Rh 4d": 0.53}}, "ground_state": {"method": "r²SCAN", "program": "our DFT code", "energy_above_hull_meV_per_atom": 93, "magnetic_order": "ferrimagnetic"}, "notes_on_the_results": {"notes": ["Within 1.5 eV of the Fermi level the density of states, per eV and atom and averaged over about 0.1 eV, is highest (1.70) at the upper end of that range. Within 1.5 eV of the Fermi level it is lowest (0.45) at −0.85 eV."]}, "run_times": {"this_property": ["Our DFT code, r²SCAN single point with density of states (4 atoms, 864 k-points, 5,324-point k-mesh for the density of states, spin-polarised): 56 s on 4 vCPUs (AMD EPYC)."]}}